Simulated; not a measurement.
{"subject": "Diffusion of one Co adatom at a close-packed step of Al(100)", "series": ["Adatoms at a close-packed step of Al(100), in which the adatom changes", "Co adatoms at a close-packed step of metals' fcc (100) faces, in which the substrate's metal changes"], "substrate": "The cell has Al₈₀ and one adatom, in 11.28 × 12.93 Å at 84°, and is 23.8 Å high. It was cut from the fcc crystal (a = 3.990 Å in r²SCAN+rVV10), with close-packed rows along x, and its lowest 40 atoms are held. The slab is the vicinal (9 1 1) face, whose straight steps have no kinks and lie only four or five rows apart. The clean slab was relaxed in each semilocal method, also from one random shake, which found nothing lower by over 0.02 eV. No other reconstruction was tried, whatever the real face does.", "method": {"r²SCAN+rVV10": "Plane-wave PAW in the DFT code, with a cutoff of 510 eV (the middle of a smooth one), 3 × 3 k-points centred on Γ, Gaussian smearing of 0.15 eV extrapolated to zero, and a dipole correction. Sites and saddles were run without spin, unless a test of each found a lower magnetic state. Each site and saddle is converged to 0.03 eV/Å on DFT's own forces, and each saddle's DFT curvature along its path is negative or nearly zero, unless a doubt says otherwise. Forces had an SCF tolerance of 1e-6 eV an atom, which is looser than the default. Each energy had the default, and the program's search for lower electronic states.", "PBEsol": "Converged in the same way at its own lattice constant (+0.6%), with a cutoff of 420 eV. Its points began at r²SCAN+rVV10's, and it had no search of its own for other sites or paths.", "RPBE": "Converged in the same way at its own lattice constant (+1.9%), with a cutoff of 420 eV. Its points began at r²SCAN+rVV10's, and it had no search of its own for other sites or paths.", "search": "The learned potential PET-OMat-S v1.0.0 and then PET-MAD-S v1.6.0, corrected to this case's 10 r²SCAN+rVV10 points, proposed the structures. From 20 unlike places it found 0 sites and traced 0 paths between sites. Exchange with the surface's atoms isn't covered. Every energy here is DFT's, but which sites a saddle joins, and the stability of each point in other directions, rest on that corrected potential.", "left_out": "The energies have no zero-point or thermal part, and no spin–orbit coupling. The cell is neutral, and the surface has no defects but those named."}, "known_errors": ["Against 5 measured barriers along steps, r²SCAN+rVV10's median error is 35% (0.27 eV), and against 10 measured Ehrlich–Schwoebel barriers it is 0.15 eV (120% of their mean size), with 0.68 eV the worst. PBEsol's are 39% and 136%, and RPBE's 30% and 98%. Always guessing the median measured value would err by 18% and 0.05 eV (44%), so both miss our marks. It was noticed afterwards that one measured descent probably counts from a trap at the step's brink. Counted so, r²SCAN+rVV10's median error falls to 0.10 eV (85%), which still misses. Real steps have kinks, at which descent can be easier. On flat faces, mostly of metals, r²SCAN+rVV10's barriers have a median error of 26% against 87 measurements, which misses our mark of 20%.", "Against 26 measured adsorption energies of metal atoms, nearly all on metals, r²SCAN+rVV10's median error is 26% (0.53 eV; always guessing the measured median gives 15%), and it binds too strongly in 21. That misses our mark of 10%.", "A harder search from other starts, begun on another potential, was made for 7 random cases of this sort (1 slower one had not ended, and may do worse). It changed none of 27 barriers by over 0.03 eV, and 1 more had a value in only one of the searches. Rearranged structures are only met by chance, and it met one over 0.1 eV below the usual search's lowest in none of those cases.", "In 4 random cases at steps, one more layer with a finer k-mesh and more vacuum changed barriers by a mean of 0.02 eV (4% of their mean size) and at most 0.05 eV, and adsorption energies by a mean of 0.01 eV (1% or less of their mean size) and at most 0.01 eV. It changed one case's Ehrlich–Schwoebel barriers by more, from +0.09 to -0.06 eV by a hop, and from -0.07 to -0.16 by exchange. Wider terraces weren't tried. "], "meanings": "An adsorption energy is from the clean slab and the free atom, and is negative where the atom binds. The terrace's hop runs along the step, between the first and second rows behind the edge's own. A barrier for descending counts from the lowest site at the brink, or from the terrace's if the brink has none. An Ehrlich–Schwoebel barrier is the descent's saddle less that of the terrace's hop. In an exchange the adatom takes the place of an atom of the edge, and pushes it out to the step's foot. Exchange on the terrace and along the foot isn't covered, though on some (100) faces it is the terrace's easier move.", "energies_eV": {"adsorption energy in the rearranged structure": {"r²SCAN+rVV10": -4.979, "PBEsol": -6.217, "RPBE": -4.723}}, "not_found": ["r²SCAN+rVV10 has no barrier for hopping on the terrace, as the starts that were followed sank or reacted on the learned potential. That is no proof that DFT has no site on the surface.", "r²SCAN+rVV10 has no barrier for hopping along the step's foot, as the starts that were followed sank or reacted on the learned potential. That is no proof that DFT has no site on the surface.", "r²SCAN+rVV10 has no barrier for descending by a hop, as the starts that were followed sank or reacted on the learned potential. That is no proof that DFT has no site on the surface."], "agreement_between_methods": ["They agree on the sign of each energy that more than one of them gives."], "sites_and_saddles_in_r²SCAN+rVV10": {"rearranged structure": {"nearest_neighbours_A": "2 Al at 2.31, 2 Al at 2.32, 1 Al at 2.33, 1 Al at 2.34, 1 Al at 2.64, 1 Al at 2.76", "distance_beyond_the_edge's_row_A": 0.12, "height_over_the_edge's_row_A": -1.2, "most_displaced_atom_of_the_slab": "Al, by 1.76 Å, with its neighbours 1 Co at 2.31, 1 Al at 2.62 Å", "adatom's_Hirshfeld_moment_muB": 0.0, "change_in_the_work_function_eV": -0.2, "atoms_around_the_adatom_A": "Co 0.00 0.00 0.00; Al 1.73 -0.50 1.44; Al -1.72 -0.52 1.46; Al 1.52 -1.33 -1.14; Al -1.52 -1.33 -1.14; Al -1.48 1.76 -0.37; Al 1.45 1.80 -0.35; Al 0.00 0.52 -2.59; Al 0.00 -2.64 0.78; Al -0.01 -2.31 -3.22; Al 2.84 0.52 -2.78; Al -2.85 0.51 -2.78; Al 0.00 3.33 -2.32; Al -2.85 -2.97 0.80; Al 2.85 -2.98 0.80"}}, "clean_surface": {"work_function_eV": {"r²SCAN+rVV10": 4.39, "PBEsol": 4.31, "RPBE": 4.2}}, "free_atom": {"moment_muB": {"r²SCAN+rVV10": 3.0, "PBEsol": 3.0, "RPBE": 3.0}}, "run_times": ["r²SCAN+rVV10 relaxation of a bulk metal in the DFT code (1 atoms): 7 s on 8 vCPUs (AMD EPYC).", "r²SCAN+rVV10 relaxation of a clean slab (80 atoms): 227 s on 16 vCPUs (Intel Xeon 6975P-C).", "search for sites and paths on the learned potential PET-OMat-S v1.0.0 (81 atoms): 163 s on 8 vCPUs (Intel Xeon).", "r²SCAN+rVV10 single points that steer the search in the DFT code, 3 runs (81 atoms): 77 to 366 s each on 16 vCPUs (AMD EPYC, Intel Xeon).", "search for sites and paths on the learned potential PET-MAD-S v1.6.0, corrected to the DFT points so far, 3 runs (81 atoms): 37 to 1,111 s each on 8 vCPUs (AMD EPYC, Intel Xeon).", "r²SCAN+rVV10 points that settle a minimum, and its search for lower states, in the DFT code (81 atoms): 355 s on 16 vCPUs (Intel Xeon).", "r²SCAN+rVV10 single point of a clean slab, with the search for lower states, in the DFT code (80 atoms): 228 s on 16 vCPUs (AMD EPYC).", "r²SCAN+rVV10 states of a free atom in the DFT code (1 atoms): 152 s on 8 vCPUs (AMD EPYC).", "PBEsol relaxation of a bulk metal in the DFT code (1 atoms): 5 s on 8 vCPUs (AMD EPYC).", "PBEsol relaxation of a clean slab, 2 runs (80 atoms): 22 to 77 s each on 16 vCPUs (Intel Xeon).", "PBEsol single point of a clean slab, with the search for lower states, in the DFT code (80 atoms): 128 s on 16 vCPUs (Intel Xeon).", "PBEsol states of a free atom in the DFT code (1 atoms): 26 s on 8 vCPUs (AMD EPYC).", "PBEsol points that settle a minimum, and its search for lower states, in the DFT code (81 atoms): 272 s on 16 vCPUs (Intel Xeon).", "RPBE relaxation of a bulk metal in the DFT code (1 atoms): 6 s on 8 vCPUs (AMD EPYC).", "RPBE relaxation of a clean slab, 2 runs (80 atoms): 27 to 114 s each on 16 vCPUs (Intel Xeon, Intel Xeon 6975P-C).", "RPBE single point of a clean slab, with the search for lower states, in the DFT code (80 atoms): 258 s on 16 vCPUs (AMD EPYC 9755).", "RPBE states of a free atom in the DFT code (1 atoms): 30 s on 8 vCPUs (AMD EPYC).", "RPBE points that settle a minimum, and its search for lower states, in the DFT code (81 atoms): 123 s on 16 vCPUs (Intel Xeon)."]}